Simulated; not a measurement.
{"formula": "NaFe2I2Br6", "space_group": "P-1", "property": "electric field gradients and quadrupole couplings", "method": {"name": "r²SCAN+U+rVV10 (U = 2.5 eV on Fe)", "program": "dft", "known_error": "In our tests on 74 crystals, none a known magnet or with a U, 83 quadrupole couplings lay typically 10% from the measured ones, but small ones can be far off, and in four salts with nearly degenerate d orbitals Fe's Mössbauer splittings were mostly 1.6 to 3 times too large."}, "notes": ["The gradients are for atoms at rest. Vzz is the tensor's principal value of largest size. A coupling is the size of eQVzz/h, for the isotope's tabulated quadrupole moment Q (Stone, IAEA, INDC(NDS)-0833, 2021). A site's number counts its element's sites in the structure's order.", "Spin–orbit coupling is left out, which can move the gradients at and beside I. In our tests it moved some heavy elements' by next to nothing, and Bi's in Bi₂Se₃ by over half.", "The gradients are those of the magnetic state, whose order, uneven filling of the orbitals or slight distortion can give a site a gradient or an asymmetry that the structure's symmetry forbids. Where it makes a site's atoms differ, the largest is given. An NQR line leaves out the hyperfine field of that order, which would split it.", "The remaining notes are on the crystal's structure and ground state.", "In our tests on five chlorides and bromides, the gap in r²SCAN with a U was up to 1.5 eV too narrow.", "r²SCAN+U+rVV10 can choose the wrong magnetic order, or give one to a crystal that really has none."], "caution": "Some of these results are doubtful; see the notes after them.", "values": {"sites": {"Na": {"Vzz_1e21_V_per_m2": 0.152, "asymmetry": 0.99, "isotope": "23Na", "quadrupole_coupling_size_MHz": 0.383, "highest_NQR_line_MHz": 0.22}, "Fe": {"Vzz_1e21_V_per_m2": 3.62, "asymmetry": 0.13}, "I": {"Vzz_1e21_V_per_m2": 55.1, "asymmetry": 0.92, "isotope": "127I", "quadrupole_coupling_size_MHz": 916, "highest_NQR_line_MHz": 245}, "Br1": {"Vzz_1e21_V_per_m2": 21.3, "asymmetry": 0.21, "Vzz_axis": "towards a neighbouring Fe", "isotope": "79Br", "quadrupole_coupling_size_MHz": 159, "highest_NQR_line_MHz": 80.1}, "Br2": {"Vzz_1e21_V_per_m2": 22.0, "asymmetry": 0.16, "Vzz_axis": "towards a neighbouring Fe", "isotope": "79Br", "quadrupole_coupling_size_MHz": 164, "highest_NQR_line_MHz": 82.4}, "Br3": {"Vzz_1e21_V_per_m2": 21.5, "asymmetry": 0.19, "Vzz_axis": "towards a neighbouring Fe", "isotope": "79Br", "quadrupole_coupling_size_MHz": 160, "highest_NQR_line_MHz": 80.6}}}, "structure": {"cell": {"a": 6.755, "b": 6.757, "c": 10.085, "alpha": 91.64, "beta": 90.65, "gamma": 119.63}, "sites": [["Na", "1a", 0, 0, 0], ["Fe", "2i", 0.3168, 0.642, 0.7615], ["I", "2i", 0.3392, 0.6114, 0.5035], ["Br", "2i", 0.0236, 0.6734, 0.1772], ["Br", "2i", 0.327, 0.986, 0.8119], ["Br", "2i", 0.3622, 0.3673, 0.1593]], "relaxed_in": "r²SCAN+U+rVV10 (U = 2.5 eV on Fe)", "starting_structure": "a calculated one from the Alexandria database"}, "ground_state": {"method": "r²SCAN+U+rVV10", "program": "dft", "energy_above_hull_meV_per_atom": 135, "magnetic_order": "antiferromagnetic"}, "notes_on_the_results": {"notes": ["By Löwdin's projections, Br1's p orbital along the axis of Vzz holds 1.72 electrons, and the two across it 1.90 each on average; Br2's p orbital along the axis of Vzz holds 1.71 electrons, and the two across it 1.90 each on average; Br3's p orbital along the axis of Vzz holds 1.72 electrons, and the two across it 1.90 each on average. These counts move charge from anions to cations, so they compare only between sites with like neighbours, and to about 0.03 electron. In our tests an imbalance of under 0.2 electron followed the gradient poorly.", "Where the asymmetry is near 1, Vzz's sign and axis say little.", "The remaining notes are on the crystal's structure and ground state.", "The crystal's relaxation began in space group P-3 with 11 atoms in the primitive cell, and didn't keep that symmetry.", "The pattern of the opposed spins is in doubt, since the order that was lowest in rougher runs seems to lack a change of structure by which the ground state gained.", "Against the structure on which the magnetic orders were first compared, the lowest one's relaxation strains the crystal by up to 2.6% and shifts atoms by up to 0.39 Å."]}, "run_times": {"this_property": ["r²SCAN+U+rVV10 single point with electric field gradients (22 atoms, 144 k-points, spin-polarised): 4.4 min on 16 vCPUs (Intel Xeon).", "r²SCAN+U+rVV10 single point (22 atoms, 144 k-points, spin-polarised): 4.8 min on 16 vCPUs (Intel Xeon).", "Together these used 2.4 vCPU-hours."]}}